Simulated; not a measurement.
{"property": "charge levels of a point defect", "host": "bulk 2H-WSe₂", "formula": "WSe2", "space_group": "P6_3/mmc", "defect": "N on a site of Se", "symbol": "N_Se", "method": "The defects' values and the gaps are calculated by DFT, and not measured. The main ones are the hybrid HSE06's, with r²SCAN's beside them where those were obtained. The program is the DFT code, a plane-wave PAW code, at 420 eV, with one mean-value k-point in each supercell. In every functional the cell is held at the measured lattice, and the host's sites and the distances between them are r²SCAN's. At each charge r²SCAN relaxed many starts in the small cell (sites, bonds made or broken, spins and random moves), and the best of those in the main cell. HSE06 then relaxed the best few at the charges that might be stable, with further starts where a carrier might settle on one atom. Charged cells have Kumagai and Oba's correction (Phys. Rev. B 89, 195205), by our own code, with the static permittivity. Band edges are the perfect crystal's in the same functional, a hybrid's from a coarse mesh plus r²SCAN's change to a fine one, and they aren't shifted to the measured gap. As a check of the size, r²SCAN's lowest structures were relaxed again in the large cell. There is no spin–orbit coupling, dispersion term or vibrational energy. Each run's spin is collinear and fixed. Open shells with no net spin were tried only on dangling bonds in a covalent crystal, or where some moments had turned over by themselves. Holes on separate anions were mostly tried only with parallel spins, so their net spin is undecided.", "known_error": "Against 60 measured levels of pairs, most of them in Si and none a deep one in an oxide, this method's HSE06 missed by 0.09 eV on average and by at most 0.42, so close levels or spins may be in the wrong order, and 14 of the 60 came out metastable or at or beyond a band's edge. Against 18 measured binding energies HSE06 missed by 0.21 eV on average and by at most 0.74, nearly always binding too strongly. Other functionals' values weren't checked against measurements. Levels in wide-gap oxides and nitrides are probably less sure, since they move with the share of exact exchange. The large cell moved about 95% of r²SCAN's levels and bindings by 0.09 eV or less, though it tends to move a layered host's further. Searching 61 defects again, with three times the random moves, found a lower state in HSE06 for 5 of them, by 0.2 to 0.5 eV, and at 7 of 183 stable charges.", "definitions": "Each charge has the lowest sites, shape and spin that were found for it, so a level may join states on unlike sites. Levels are thermodynamic. Stable charges, structures and unlabelled values are HSE06's. A level at or just beyond an edge is of a localised state, and may lie inside the real gap, above all where HSE06's is too narrow. Another functional's values are for the same charges, from its own valence band, and may lie outside its own gap. They're left out where no such state was obtained in it, or its lowest isn't counted. A state isn't counted if a carrier has over 30% of its weight spread on the far half of the atoms, so shallow, hydrogen-like levels are missing, and such a donor or acceptor shows as charged across the gap. Nor is one in which the host breaks down at an extreme charge, by joining its anions with more holes than the parts bring or by further atoms leaving their sites, though most that have a milder charge's shape do count, as do most pairs with v_O at +2. Such states weren't searched in full. A state's energy is its cell's less the perfect cell's, with its electrons exchanged at the valence band's top and no reservoir for its atoms. Its nearest atoms are in Å from its middle. An atom's moment is the spin in its share of the cell, which can be a neighbour's dangling bond's. A small v is a vacancy.", "notes_with_values_in_HSE06_unless_they_name_another_method": [], "band_gap_eV": {"HSE06": 1.45, "r2SCAN": 1.1}, "stable_charges_in_HSE06": [0, -1], "charge_transition_levels": [{"transition": "(0/-1)", "above_valence_band_eV": {"HSE06": 0.35, "r2SCAN": 0.23, "r2SCAN_in_the_large_cell": 0.21}, "below_conduction_band_in_HSE06_eV": 1.09}], "levels_at_or_just_beyond_an_edge_in_HSE06": [{"transition": "(+1/0)", "above_valence_band_eV": {"HSE06": -0.05, "r2SCAN": -0.1, "r2SCAN_in_the_large_cell": -0.08}, "below_conduction_band_in_HSE06_eV": 1.5}], "states": [{"method": "HSE06", "charge": 1, "stable_for_fermi_levels_eV": null, "net_spin_μB": 0, "structure": "One N lies 0.78 Å from a 3-fold site of Se, with 3 W at 1.98 to 1.99 Å.", "energy_eV": {"HSE06": 5088.198}, "of_which_Kumagai_Oba_correction_eV": -0.008}, {"method": "HSE06", "charge": 0, "stable_for_fermi_levels_eV": [0.0, 0.35], "net_spin_μB": 1, "structure": "One N lies 0.76 Å from a 3-fold site of Se, with 3 W at 2.00 Å. Its largest moments, in μB, are 0.22 on N.", "energy_eV": {"HSE06": 5088.146}, "of_which_Kumagai_Oba_correction_eV": 0, "nearest_atoms": ["N 0.00 0.00 0.00", "W 1.52 -0.88 0.95", "W 0.00 1.76 0.95", "W -1.52 -0.88 0.95", "Se 0.00 0.00 2.78", "Se 3.21 0.00 -0.73", "Se -1.61 -2.78 -0.73", "Se -3.21 0.00 -0.73", "Se 1.60 2.78 -0.73", "Se 1.61 -2.78 -0.73", "Se -1.61 2.79 -0.73"]}, {"method": "HSE06", "charge": -1, "stable_for_fermi_levels_eV": [0.35, 1.45], "net_spin_μB": 0, "structure": "One N lies 0.72 Å from a 3-fold site of Se, with 3 W at 2.01 Å.", "energy_eV": {"HSE06": 5088.5}, "of_which_Kumagai_Oba_correction_eV": 0.217, "nearest_atoms": ["N 0.00 0.00 0.00", "W -1.51 -0.87 0.99", "W 1.51 -0.87 0.99", "W 0.00 1.75 0.99", "Se 0.00 0.00 2.83", "Se 1.59 2.78 -0.69", "Se -1.61 -2.77 -0.69", "Se -3.20 -0.01 -0.69", "Se 3.20 -0.01 -0.69", "Se 1.61 -2.77 -0.69", "Se -1.59 2.79 -0.69"]}], "search": {"charges_tried": [-3, -2, -1, 0, 1, 2, 3], "r2SCAN_relaxations_in_the_small_cell": 218, "r2SCAN_relaxations_in_the_main_cell": 8, "HSE06_relaxations": 3}, "host_crystal": {"lattice": "measured (Schutte et al., Journal of Solid State Chemistry, 1987, doi:10.1016/0022-4596(87)90057-0), with the atoms relaxed in r²SCAN", "primitive_cell_Å": ["3.2820 0.0000 0.0000", "-1.6410 2.8423 0.0000", "0.0000 0.0000 12.9600"], "atoms_Å": ["W 0.0000 1.8949 3.2400", "W 1.6410 0.9474 9.7200", "Se 0.0000 1.8949 8.0526", "Se 1.6410 0.9474 4.9074", "Se 1.6410 0.9474 1.5726", "Se 0.0000 1.8949 11.3874"], "static_permittivity_in_r2SCAN_xx_yy_zz": [14.7, 14.7, 6.8], "supercells": {"small": {"atoms": 72, "nearest_image_Å": 11.4}, "main": {"atoms": 120, "nearest_image_Å": 13.1, "matrix": [[0, -4, 0], [1, 0, 1], [-5, -3, 0]], "k_point": [0.23, 0.27, 0.25]}, "large": {"atoms": 240, "nearest_image_Å": 18.3}}}, "run_times": ["search of many r²SCAN relaxations, four at a time, in the small cell, 7 runs (72 atoms): 497 to 2,829 s each on 16 vCPUs (AMD EPYC).", "r²SCAN relaxation, in the main cell, 9 runs: 88 to 344 s each on 8 vCPUs (AMD EPYC).", "HSE06 band edges, in the primitive cell (6 atoms): 15 s on 32 vCPUs (AMD EPYC).", "r²SCAN band edges, in the primitive cell, 2 runs (6 atoms): 6 to 10 s each on 32 vCPUs (AMD EPYC).", "HSE06 relaxation, in the main cell, 4 runs: 8 to 17 s each on one H100.", "r²SCAN relaxation, in the large cell, 4 runs: 6 to 12 s each on one H100."]}